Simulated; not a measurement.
{"material": "amorphous SiO₂/largely crystalline HfO₂ with an oxide layer of 75% La and 25% Nb", "family": "dipole layers between amorphous silica and largely crystalline hafnia", "design": {"dopant": "Nb", "codopant": "La", "share": 75}, "added_cations_1e14_per_cm2": {"La": 5.44, "Nb": 1.81}, "method": "Learned potentials made this structure. NEP89 quenched the two films, and PET-MAD relaxed them, and then, with every mass set to 25 u, melted the middle of the stack at 5000 K, held it at 3200 K for 4.5 ps, cooled it to 1400 K in 9 ps and then to 100 K, and relaxed it. r²SCAN at 500 eV (PAW, Γ point, dipole correction) then relaxed it for up to 12 steps, towards 0.12 eV/Å. Atoms tagged 0 stayed where the potentials put them, and those tagged 2 moved as one body. The undoped stacks' and crystalline oxides' values were calculated beforehand in the DFT code, with the same PAW files. A threshold shift is the vacuum step of a blank, which is the same stack with a layer of HfO₂, less this stack's.", "check_against_measurements": "This method missed its check: for six elements, differences between mean shifts were 0.32 V off, where 0.25 was allowed and predicting no change gives 0.44. That supports a large change's direction, and not its size. The other quantities are unchecked. No measured shift was compared for Nb.", "limits": "There is no silicon channel, gate metal or fixed charge, and the layer was put at the interface by hand. The potentials have no explicit long-range electrostatics. PET-MAD's energies favour large dipoles more than r²SCAN's do, so it probably exaggerates differences between layers. The slab's free faces can set its gap. The melt's height is fixed by an assumed volume for each oxide, which the added thickness mostly repeats.", "note": "This is one small glass. Its step scatters from glass to glass by 0.6 to 1.2 V, depending on the layer, so only the mean of many is a prediction. A state's shares are as the DFT code divides it among the atoms, and another division would give other shares.", "zero_of_the_shifts": "The blank only adds HfO₂ to HfO₂, which should shift nothing, yet its vacuum step lies 0.26 ± 0.05 V from that of the stack with no layer, for an unknown cause. So the zero of these shifts is unsure by about that much, and those from the blank were mostly more negative than the measured ones.", "threshold_shift_of_all_cells_V": {"mean": -0.548, "standard_error": 0.065, "cells": 128, "mean_from_the_stack_with_no_layer": -0.283}, "r2SCAN": {"vacuum_step_hafnia_less_silica_eV": -0.564, "slab_gap_eV": 3.944, "highest_filled_state_shares": {"O": 0.94, "Si": 0.0, "Hf": 0.05, "La": 0.0, "Nb": 0.0}, "lowest_empty_state_shares": {"O": 0.3, "Si": 0.01, "Hf": 0.03, "La": 0.13, "Nb": 0.53}, "threshold_shift_V": -0.404, "largest_force_left_eV_per_angstrom": 0.088, "dopants": {"La": {"effective_coordination_number": 4.69, "oxygen_bond_angstrom": 2.374, "share_of_its_oxygens_on_Si": 0.33, "share_of_its_oxygens_on_Hf": 0.58}, "Nb": {"effective_coordination_number": 4.53, "oxygen_bond_angstrom": 1.909, "share_of_its_oxygens_on_Si": 0.3, "share_of_its_oxygens_on_Hf": 0.2}}, "Si_O_Si_bridges": 42, "oxygens_on_one_Si": 12, "O_O_bonds": 0}, "structure_from_the_learned_potentials": {"cell_angstrom": [10.5, 10.5, 30.0], "elements": "O O O Si O O Si O O Si Si Si O O Si Si O Si O Si O Si Si Si O O Si O Si O O O Si Si O O Si O O Si O O Si O O O O O O O O O O Si O Si Si O O Si O O O O O O O O Si O O O O Hf Hf O O O O O O O O Hf Hf O O Hf O O O Hf O O O O Hf Hf O O O O Hf O Hf O O O Hf O Hf Hf O O O O O Hf Hf Hf O O O Hf Hf O O Hf O Hf O O O Hf O Hf O O O O Hf O Hf O O La La La La O La Nb O O O O O Nb O La O O O O O O", "tags": "0110111100111100010000100000110111010111101111010000110011100111100010102121122122212112121111111122221112222122121112211221221112222211211222111111111111111111111111", "positions_angstrom": [[9.99, 1.163, 5.53], [6.941, 0.933, 11.333], [4.008, 7.176, 16.387], [6.334, 0.602, 7.319], [10.229, 8.116, 9.461], [1.844, 4.161, 13.726], [0.714, 5.26, 13.277], [0.349, 9.261, 11.606], [8.33, 4.993, 8.022], [7.31, 4.896, 9.286], [10.434, 1.671, 9.394], [4.181, 8.608, 9.993], [8.335, 9.421, 10.734], [0.263, 2.819, 10.497], [10.016, 8.405, 7.91], [2.273, 7.023, 7.14], [2.165, 5.665, 6.242], [7.522, 6.454, 11.836], [5.89, 4.426, 8.606], [10.462, 2.546, 6.319], [2.137, 4.033, 8.311], [7.879, 7.685, 6.096], [3.164, 6.253, 11.878], [8.198, 4.75, 6.405], [9.816, 9.944, 7.409], [5.176, 10.099, 6.767], [4.969, 8.501, 6.989], [7.59, 0.715, 6.301], [7.256, 4.102, 14.093], [6.956, 6.085, 10.331], [8.616, 7.689, 7.534], [4.914, 1.213, 13.309], [10.015, 4.254, 10.665], [9.618, 8.444, 10.902], [2.608, 6.528, 8.665], [8.435, 4.107, 10.268], [9.007, 10.452, 6.084], [1.691, 6.459, 12.568], [2.905, 5.012, 10.81], [7.716, 0.283, 10.088], [4.686, 8.946, 13.495], [3.49, 7.952, 6.545], [5.322, 7.463, 13.494], [9.011, 7.143, 11.674], [8.932, 1.269, 9.775], [6.12, 8.813, 17.015], [8.546, 9.016, 5.332], [10.158, 4.62, 12.228], [6.987, 0.029, 8.684], [0.841, 7.789, 7.189], [8.214, 6.169, 5.562], [1.482, 3.083, 5.958], [3.918, 7.331, 10.957], [5.579, 7.357, 16.441], [6.249, 7.796, 6.251], [5.566, 3.624, 7.207], [2.028, 5.203, 9.432], [6.471, 7.57, 12.344], [0.92, 0.449, 9.635], [2.477, 4.132, 6.726], [10.492, 2.224, 7.901], [3.739, 3.959, 16.349], [2.225, 0.514, 11.99], [2.672, 9.24, 9.927], [7.479, 5.289, 12.96], [5.664, 2.043, 7.519], [4.088, 3.887, 6.579], [4.992, 8.235, 8.578], [1.622, 10.106, 10.84], [6.736, 4.058, 6.158], [0.438, 5.304, 9.814], [9.41, 3.754, 5.975], [3.561, 0.404, 22.654], [8.805, 0.485, 20.349], [2.149, 5.661, 23.139], [0.075, 5.863, 14.621], [5.529, 2.149, 17.114], [8.769, 2.162, 24.618], [8.771, 9.158, 24.619], [2.486, 5.637, 20.986], [1.034, 0.411, 22.853], [6.285, 3.912, 22.854], [0.712, 9.162, 24.665], [6.457, 5.728, 19.352], [10.065, 0.41, 24.246], [7.195, 10.192, 13.731], [2.63, 7.251, 18.951], [2.15, 9.16, 23.139], [8.01, 4.426, 18.693], [8.77, 5.662, 24.621], [10.276, 0.768, 18.625], [8.785, 3.738, 20.512], [4.923, 9.476, 20.255], [0.502, 1.228, 14.643], [7.886, 5.654, 20.993], [7.547, 0.179, 18.775], [3.834, 7.448, 20.532], [3.363, 2.159, 17.266], [8.813, 7.405, 22.661], [3.52, 9.158, 24.612], [8.813, 0.406, 22.662], [0.711, 2.162, 24.666], [5.759, 4.074, 16.623], [5.285, 7.351, 19.115], [1.479, 5.558, 19.158], [6.286, 0.413, 22.853], [3.56, 3.908, 22.655], [1.032, 3.911, 22.85], [4.813, 7.411, 24.24], [10.057, 2.058, 20.761], [7.401, 9.162, 23.146], [2.148, 2.162, 23.138], [7.567, 9.133, 20.978], [5.959, 2.161, 24.667], [5.078, 5.635, 20.908], [7.611, 2.179, 20.97], [2.283, 2.116, 21.044], [4.812, 0.41, 24.239], [10.065, 3.91, 24.244], [1.041, 2.274, 19.404], [2.616, 3.722, 18.983], [1.034, 7.41, 22.852], [6.286, 7.412, 22.855], [4.02, 3.915, 20.503], [4.813, 3.91, 24.239], [5.96, 5.66, 24.668], [7.878, 7.43, 18.945], [6.529, 9.026, 19.13], [2.731, 0.806, 18.827], [7.4, 2.162, 23.145], [3.518, 2.159, 24.609], [3.52, 5.662, 24.61], [0.713, 5.66, 24.665], [10.065, 7.41, 24.244], [1.234, 2.282, 17.168], [9.023, 7.589, 20.609], [3.562, 7.406, 22.654], [4.87, 2.137, 20.5], [2.486, 9.149, 20.968], [8.81, 3.909, 22.662], [7.4, 5.662, 23.147], [5.959, 9.163, 24.666], [3.744, 0.556, 20.606], [0.07, 4.107, 19.536], [6.111, 7.209, 14.881], [9.085, 0.999, 13.261], [6.362, 0.41, 15.892], [2.46, 5.766, 15.562], [9.151, 5.713, 16.921], [3.441, 1.015, 15.757], [2.658, 1.911, 13.749], [0.005, 0.834, 16.459], [0.581, 9.632, 16.624], [10.485, 6.867, 19.505], [7.859, 4.356, 15.628], [0.921, 5.607, 17.227], [5.706, 3.94, 14.562], [5.717, 10.352, 12.512], [10.04, 9.324, 20.479], [1.199, 9.114, 18.874], [7.937, 2.763, 13.527], [5.198, 4.303, 18.719], [6.395, 6.076, 17.12], [4.199, 6.263, 13.189], [8.7, 0.832, 15.897], [5.091, 9.668, 10.79]]}, "structure_after_r2SCAN": {"cell_angstrom": [10.5, 10.5, 30.0], "elements": "O O O Si O O Si O O Si Si Si O O Si Si O Si O Si O Si Si Si O O Si O Si O O O Si Si O O Si O O Si O O Si O O O O O O O O O O Si O Si Si O O Si O O O O O O O O Si O O O O Hf Hf O O O O O O O O Hf Hf O O Hf O O O Hf O O O O Hf Hf O O O O Hf O Hf O O O Hf O Hf Hf O O O O O Hf Hf Hf O O O Hf Hf O O Hf O Hf O O O Hf O Hf O O O O Hf O Hf O O La La La La O La Nb O O O O O Nb O La O O O O O O", "tags": "0110111100111100010000100000110111010111101111010000110011100111100010102121122122212112121111111122221112222122121112211221221112222211211222111111111111111111111111", "positions_angstrom": [[9.99, 1.163, 5.53], [6.934, 1.007, 11.285], [4.002, 7.536, 16.177], [6.334, 0.602, 7.319], [10.226, 8.135, 9.461], [1.822, 4.393, 13.657], [0.66, 5.435, 13.184], [0.385, 9.315, 11.589], [8.33, 4.993, 8.022], [7.31, 4.896, 9.286], [10.434, 1.696, 9.398], [4.183, 8.66, 9.966], [8.377, 9.503, 10.746], [0.26, 2.842, 10.508], [10.016, 8.405, 7.91], [2.273, 7.023, 7.14], [2.165, 5.665, 6.242], [7.51, 6.557, 11.775], [5.89, 4.426, 8.606], [10.462, 2.546, 6.319], [2.137, 4.033, 8.311], [7.879, 7.685, 6.096], [3.129, 6.329, 11.821], [8.198, 4.75, 6.405], [9.816, 9.944, 7.409], [5.176, 10.099, 6.767], [4.969, 8.501, 6.989], [7.59, 0.715, 6.301], [7.233, 4.203, 14.001], [7.014, 6.145, 10.262], [8.616, 7.689, 7.534], [4.871, 1.412, 13.162], [9.992, 4.278, 10.634], [9.644, 8.509, 10.903], [2.608, 6.528, 8.665], [8.414, 4.088, 10.255], [9.007, 10.452, 6.084], [1.634, 6.616, 12.431], [2.878, 5.037, 10.806], [7.719, 0.327, 10.072], [4.585, 9.05, 13.325], [3.49, 7.952, 6.545], [5.277, 7.596, 13.356], [9.008, 7.235, 11.683], [8.922, 1.322, 9.743], [6.127, 9.113, 16.8], [8.546, 9.016, 5.332], [10.127, 4.71, 12.172], [6.987, 0.029, 8.684], [0.841, 7.789, 7.189], [8.214, 6.169, 5.562], [1.482, 3.083, 5.958], [3.936, 7.362, 10.898], [5.577, 7.659, 16.254], [6.249, 7.796, 6.251], [5.566, 3.624, 7.207], [2.01, 5.21, 9.421], [6.422, 7.666, 12.201], [0.911, 0.47, 9.611], [2.477, 4.132, 6.726], [10.492, 2.224, 7.901], [3.755, 4.336, 16.222], [2.292, 0.578, 11.897], [2.658, 9.247, 9.874], [7.446, 5.391, 12.881], [5.664, 2.043, 7.519], [4.088, 3.887, 6.579], [4.992, 8.235, 8.578], [1.65, 10.142, 10.804], [6.736, 4.058, 6.158], [0.41, 5.309, 9.753], [9.41, 3.754, 5.975], [3.517, 0.758, 22.437], [8.739, 0.841, 20.09], [2.104, 6.015, 22.922], [-0.016, 6.085, 14.481], [5.457, 2.457, 17.052], [8.725, 2.516, 24.401], [8.727, 9.512, 24.402], [2.44, 5.982, 20.783], [0.989, 0.766, 22.636], [6.24, 4.267, 22.637], [0.667, 9.516, 24.448], [6.409, 6.078, 19.185], [10.021, 0.765, 24.028], [7.08, 10.312, 13.686], [2.6, 7.586, 18.751], [2.105, 9.515, 22.922], [7.904, 4.716, 18.493], [8.726, 6.017, 24.404], [10.213, 1.111, 18.377], [8.735, 4.08, 20.293], [4.864, 9.839, 20.011], [0.475, 1.48, 14.406], [7.852, 6.006, 20.783], [7.478, 0.515, 18.492], [3.794, 7.814, 20.322], [3.33, 2.527, 17.088], [8.768, 7.76, 22.444], [3.475, 9.513, 24.395], [8.769, 0.761, 22.445], [0.667, 2.516, 24.449], [5.773, 4.36, 16.525], [5.245, 7.699, 18.912], [1.432, 5.906, 18.98], [6.241, 0.768, 22.636], [3.516, 4.262, 22.438], [0.988, 4.265, 22.634], [4.769, 7.765, 24.023], [10.003, 2.402, 20.518], [7.357, 9.516, 22.929], [2.103, 2.516, 22.921], [7.506, 9.501, 20.75], [5.915, 2.516, 24.45], [5.032, 6.002, 20.732], [7.565, 2.522, 20.741], [2.218, 2.47, 20.824], [4.768, 0.764, 24.022], [10.021, 4.265, 24.028], [0.986, 2.622, 19.172], [2.555, 4.074, 18.778], [0.99, 7.764, 22.635], [6.242, 7.767, 22.638], [3.966, 4.274, 20.306], [4.769, 4.265, 24.022], [5.915, 6.015, 24.45], [7.842, 7.772, 18.743], [6.484, 9.358, 18.92], [2.67, 1.156, 18.621], [7.355, 2.516, 22.928], [3.474, 2.513, 24.392], [3.476, 6.016, 24.393], [0.668, 6.014, 24.448], [10.021, 7.764, 24.027], [1.18, 2.642, 16.94], [8.975, 7.947, 20.4], [3.518, 7.761, 22.437], [4.813, 2.496, 20.328], [2.447, 9.5, 20.76], [8.766, 4.264, 22.445], [7.356, 6.016, 22.93], [5.915, 9.518, 24.449], [3.695, 0.918, 20.396], [-0.013, 4.452, 19.257], [6.122, 7.408, 14.718], [9.025, 1.062, 13.15], [6.412, 0.771, 15.837], [2.459, 6.106, 15.399], [9.149, 5.962, 16.724], [3.398, 1.375, 15.587], [2.633, 2.144, 13.557], [0.029, 1.14, 16.258], [0.652, 9.958, 16.422], [10.461, 7.213, 19.364], [7.823, 4.526, 15.524], [0.906, 6.021, 17.051], [5.692, 4.032, 14.47], [5.634, 10.489, 12.447], [9.971, 9.692, 20.255], [1.167, 9.45, 18.698], [7.915, 2.865, 13.451], [5.144, 4.648, 18.574], [6.36, 6.384, 16.966], [4.154, 6.369, 13.139], [8.726, 1.046, 15.693], [5.076, 9.766, 10.701]]}, "run_times": ["melt and quench of 2 cells with the learned potential PET-MAD, 64 runs (166 atoms): 2,450 to 6,468 s each on 4 vCPUs (AMD EPYC, Intel Xeon).", "r²SCAN relaxation, 128 runs (166 atoms): 124 to 1,191 s each on 16 vCPUs (AMD EPYC, Intel Xeon).", "HSE06 single point, 4 runs (166 atoms): 526 to 824 s each on 16 vCPUs (AMD EPYC, Intel Xeon)."]}